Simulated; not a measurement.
{"formula": "TlBiTe2", "space_group": "R-3m", "property": "the band gap in LAK, TASK, mTASK or HLE17, semilocal stand-ins for a hybrid", "method": {"name": "a meta-GGA made for gaps, starting from the crystal as relaxed in r²SCAN+rVV10", "program": "VASP 6.6.1", "settings": {"functional": "HLE17"}, "run_in": "HLE17", "in_general": "Each meta-GGA is self-consistent on the ground state's structure and magnetic order, without spin–orbit coupling. In our tests against measured gaps, mean errors for s–p semiconductors and wide-gap insulators were: TASK +0.1 and −0.5 eV, mTASK +0.4 and +0.5, LAK −0.2 and −2.4, HLE17 −0.3 and −1.7, and r²SCAN −0.6 and −2.5. All were low for oxides with empty d shells, and TASK averaged −0.7 in oxides and fluorides. VASP gives the levels, and our own scripts find the band edges. Any check in GPAW calls Libxc through a wrapper of our own for LAK and HLE17, and makes some of its PAW files afresh.", "caveats": ["HLE17's authors scaled its exchange and correlation empirically, partly to match semiconductors' measured band gaps, and this crystal may have been among those used."]}, "structure": {"cell": {"a": 4.522, "c": 23.504}, "sites": [["Tl", "3a", 0, 0, 0], ["Bi", "3b", 0, 0, 0.5], ["Te", "6c", 0, 0, 0.242]], "relaxed_in": "r²SCAN+rVV10", "starting_structure": "a calculated one from the Materials Project"}, "values": {"band_gap_in_HLE17_in_eV": 0.81, "excess_of_the_least_direct_gap_over_the_band_gap_in_HLE17_in_eV": 0}, "notes_on_the_results": {"notes": ["Band gap in HLE17, by VASP, on the structure that r²SCAN+rVV10 gave: 0.81 eV, direct, at Γ.", "Band gap in r²SCAN+rVV10 itself, by our DFT code in the ground state: 0.55 eV, direct, at Γ."]}, "run_times": {"this_calculation": ["VASP, HLE17 ground state and band-edge search (4 atoms, 196 k-points): 2.0 min on 16 vCPUs (AMD EPYC)."]}}